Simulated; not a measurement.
{"formula": "FrCmO2", "space_group": "P6_3/mmc", "property": "band gap", "method": {"name": "HSE06, without phonons or spin–orbit coupling, but for the values that name the coupling", "program": "dft", "known_error": "We have no test on such magnets, and in our tests on four magnetic dioxides of actinides HSE06 missed the measured gap by 0.3 eV on average."}, "notes": ["Whether the gap is direct is judged in the zone of the magnetic cell, which is twice as large as the crystal's primitive cell and folds its bands.", "That is with the moments along c, and is only an estimate, since a magnet's band edges may be other states in the two methods.", "The remaining notes are on the crystal's structure and ground state.", "Nearly all the compounds of Cm and Fr from which the hull is built are copies of like elements' compounds, so a missing competing phase is likelier than usual.", "A non-collinear magnetic order, of which none was calculated, may be lower.", "r²SCAN can choose the wrong magnetic order, or give one to a crystal that really has none."], "structure": {"cell": {"a": 3.682, "c": 13.994}, "sites": [["Fr", "2c", "1/3", "2/3", 0.25], ["Cm", "2a", 0, 0, 0], ["O", "4f", "1/3", "2/3", 0.5823]], "relaxed_in": "r²SCAN", "starting_structure": "a guess, made by putting other elements into another crystal's structure, with its cell estimated from like compounds, by learned potentials and a fit to DFT's volumes"}, "values": {"band_gap_eV": 3.32, "gap_type": "direct", "least_direct_gap_eV": 3.32, "band_gap_with_spin_orbit_eV": 2.88}, "ground_state": {"method": "r²SCAN", "program": "dft", "energy_above_hull_meV_per_atom": 0, "band_gap_eV": 2.24, "band_gap_with_spin_orbit_eV": 1.8, "magnetic_order": "antiferromagnetic"}, "notes_on_the_results": {"notes": ["The gap with spin–orbit coupling is HSE06's, less the 0.44 eV that the coupling takes from the gap in r²SCAN on this structure."]}, "run_times": {"this_property": ["HSE06 single point with band energies (16 atoms, 24 k-points, bands at 5 k-points, spin-polarised): 11 min on 32 vCPUs (Intel Xeon)."]}}